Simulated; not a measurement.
{"formula": "AlCrSbO6", "space_group": "P4_2nm", "property": "magnetocrystalline anisotropy and orbital moments", "method": {"name": "r²SCAN with spin–orbit coupling, in the projected form, by second variation, without the spins' canting", "program": "dft", "known_error": "Our tests hardly cover such a crystal, and so don't give its error. r²SCAN has no unique form for spins that can tilt. On 60 random magnets with small cells, in the DFT code but with older PAW data and coarser k-meshes, the spin–orbit part in its multicollinear form, which we trust less, differed from the projected form's by a median of 21%, and had the other sign for 6."}, "notes": ["The anisotropy is for 0 K, and includes the dipolar energy. We haven't tested the orbital moments against measurements.", "An element's sites are numbered as they come in the structure.", "The remaining notes are on the crystal's structure and ground state.", "r²SCAN+U can choose the wrong magnetic order, or give one to a crystal that really has none."], "caution": "Some of these results are doubtful; see the notes after them.", "structure": {"cell": {"a": 4.482, "c": 8.913}, "sites": [["Al", "2a", 0, 0, 0], ["Cr", "2a", 0, 0, 0.3313], ["Sb", "2a", 0, 0, 0.6642], ["O", "4c", 0.1893, 0.1893, 0.1632], ["O", "4c", 0.1998, 0.1998, 0.8365], ["O", "4c", 0.2001, 0.2001, 0.494]], "relaxed_in": "r²SCAN+U (U = 1 eV on Cr)", "starting_structure": "a calculated one from the Alexandria database"}, "values": {"anisotropy_constant_MJ_per_m3": 0.065, "anisotropy_energy_meV_per_magnetic_atom": 0.036, "easy_axis": "c", "direction_is_clear_of_the_known_error": false, "orbital_moments_μB": {"spins along c": {"Cr": -0.025}, "spins along a": {"Cr": -0.028}}}, "ground_state": {"method": "r²SCAN+U", "program": "dft", "energy_above_hull_meV_per_atom": 21, "magnetic_order": "antiferromagnetic"}, "notes_on_the_results": {"notes": ["In the calculated order, spins are opposed in all of the Cr–Cr pairs at 4.48 Å and in half at 5.47 Å. The real crystal's pattern can be another.", "These values may be far off, even in sign, since it is an insulator whose Cr has 2 of one spin's d orbitals, and none of the other's, over 80% full.", "Spin–orbit coupling is added to the collinear state by second variation. In r²SCAN the spin moments within atomic spheres are Cr ±1.71, O2 ±0.05 μB. This calculation leaves out the U, so its moments and gap differ from the ground state's. Without spin–orbit coupling, and on a rough k-mesh, the gap is about 0.7 eV.", "The easy axis comes out as c. Spins at right angles to it, along a, cost 0.0364 meV per magnetic atom more, so K = 0.065 MJ/m³. K is less than semilocal functionals usually miss by in an insulator, so which direction is easier isn't settled.", "In meV per magnetic atom, the energy along a less that along c is made of +0.0286 from spin–orbit coupling in second variation and +0.0078 from the dipolar fields between the atoms (without a sample's shape). Half the change in each element's spin–orbit energy is Al −0.0003, Cr +0.0318, Sb −0.0061, O +0.0029. That splits what two elements cause together equally between them, and would add up to the first part if second order were exact.", "Orbital moments are means over a site's atoms, projected on orthogonalised (Löwdin) atomic orbitals, in second variation, and positive where parallel to the atom's spin.", "The dipolar part is summed over the spin density of the run without spin–orbit coupling. It leaves out each atom's field on itself, taking an atom to be all the points that lie nearest to it. With touching spheres as the atoms, it would be +0.0071 meV per magnetic atom, in place of +0.0078.", "In its projected form, r²SCAN sees the spin density only along the direction that is being tested, so a tilt of the spins away from that direction has no exchange field. Symmetry lets the spins cant when they lie along some of these directions. The projected form leaves out the energy of that canting, which can exceed the whole anisotropy, and reverse its sign. Second variation in the multicollinear form, which includes canting but can also give an ion a false anisotropy, above all one of spin ½, would make the whole energy along a less that along c +0.046 meV per magnetic atom, in place of +0.036.", "The finest k-mesh has 600 points, with a smearing of 0.05 eV. The directions are compared by their free energies at that smearing. The PAW data and the cutoff, of 594 eV, are the defaults of the DFT code.", "The remaining notes are on the crystal's structure and ground state.", "In our tests on oxides of tetravalent or pentavalent Cr, so narrow a gap in r²SCAN with a U was typically a quarter of HSE06's. So it may be several times too narrow, though the only one that we could set against measurement was too wide."]}, "run_times": {"this_property": ["r²SCAN single point (36 atoms, 75 k-points, spin-polarised): 36 s on 8 vCPUs (Intel Xeon).", "NumPy and SciPy, dipolar sum over the spin density: 27 s on 8 vCPUs (Intel Xeon).", "r²SCAN single point with force-theorem magnetic anisotropy, continued from the converged state, 2 runs (36 atoms, 75 k-points, 600-point k-mesh for the non-self-consistent bands, spin-polarised): 5.2 to 6.6 min each on 8 vCPUs (Intel Xeon).", "Together these used 1.7 vCPU-hours."]}}